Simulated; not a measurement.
{"formula": "Ti3Ni2RhGa3", "space_group": "P-62m", "property": "electric field gradients and quadrupole couplings", "method": {"name": "r²SCAN", "program": "our DFT code", "known_error": "In our tests on 74 crystals, none a known magnet or with a U, 83 quadrupole couplings lay typically 10% from the measured ones, but small ones can be far off, and in four salts with nearly degenerate d orbitals Fe's Mössbauer splittings were mostly 1.6 to 3 times too large."}, "notes": ["The gradients are for atoms at rest. Vzz is the tensor's principal value of largest size. A coupling is the size of eQVzz/h, for the isotope's tabulated quadrupole moment Q (Stone, IAEA, INDC(NDS)-0833, 2021).", "The gradient at Ni is less sure than the known error says. In our repeats of gradients over 0.3 × 10²¹ V/m² that passed our other checks, our DFT code's and VASP's sizes differed by over a quarter at 17 of 48 sites of Ni and 12 of 44 of Ir, against 4% of all others.", "The gradients are those of the magnetic state, whose order, uneven filling of the orbitals or slight distortion can give a site a gradient or an asymmetry that the structure's symmetry forbids. Where it makes a site's atoms differ, the largest is given. An NQR line leaves out the hyperfine field of that order, which would split it."], "caution": "Some of these results are doubtful; see the notes after them.", "structure": {"cell": {"a": 7.042, "c": 2.939}, "sites": [["Ti", "3f", 0.3776, 0, 0], ["Ni", "2d", "1/3", "2/3", 0.5], ["Rh", "1a", 0, 0, 0], ["Ga", "3g", 0.7015, 0, 0.5]], "relaxed_in": "r²SCAN", "starting_structure": "a calculated one from the Open Quantum Materials Database"}, "values": {"sites": {"Ti": {"Vzz_1e21_V_per_m2": -1.19, "asymmetry": 0.39, "isotope": "49Ti", "quadrupole_coupling_size_MHz": 7.13, "highest_NQR_line_MHz": 1.5}, "Ni": {"Vzz_1e21_V_per_m2": 3.89, "asymmetry": 0.0, "isotope": "61Ni", "quadrupole_coupling_size_MHz": 15.2, "highest_NQR_line_MHz": 7.62}, "Rh": {"Vzz_1e21_V_per_m2": 9.31, "asymmetry": 0.0}, "Ga": {"Vzz_1e21_V_per_m2": 6.99, "asymmetry": 0.21, "Vzz_axis": "along c", "isotope": "69Ga", "quadrupole_coupling_size_MHz": 28.9, "highest_NQR_line_MHz": 14.6}}}, "ground_state": {"method": "r²SCAN", "program": "our DFT code", "energy_above_hull_meV_per_atom": 26, "magnetic_order": "ferromagnetic"}, "notes_on_the_results": {"notes": ["By Löwdin's projections, Ga's p orbital along the axis of Vzz holds 0.77 electrons, and the two across it 0.96 each on average. These counts move charge from anions to cations, so they compare only between sites with like neighbours, and to about 0.03 electron. In our tests an imbalance of under 0.2 electron followed the gradient poorly.", "At Ti, Ni and Rh, a coarser mesh of k-points may change the gradient by up to a quarter, or by 0.04 × 10²¹ V/m² where it is small.", "The remaining notes are on the crystal's structure and ground state.", "DFT often gives a metal weak moments that the real one lacks, so this one's may not be real."]}, "run_times": {"this_property": ["Our DFT code, r²SCAN single point with electric field gradients, 2 runs (9 atoms, spin-polarised): 56 s (1,782 k-points) and 1.9 min (4,032 k-points) on 16 vCPUs (AMD EPYC).", "Our DFT code, r²SCAN single point (9 atoms, 833 k-points, spin-polarised): 1.8 min on 4 vCPUs (AMD EPYC).", "Together these used 53 vCPU-minutes."]}}